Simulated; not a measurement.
{"formula": "Zr2Pt2In", "space_group": "P4/mbm", "property": "Bader charges", "method": {"name": "r²SCAN, with Bader's analysis of the density", "program": "our DFT code", "known_error": "In our tests on over 100 crystals, our DFT code's and VASP's mean charges of an element differed by 0.01 e in the median, and by about 0.3 e at most, in perchlorates, where our DFT code's match a calculation with all the electrons."}, "notes": ["A Bader charge is not an oxidation state: in a salt it's usually smaller, and in an alloy it also counts how the atoms share the space.", "Our own script averages the atoms' charges, and gives any maximum of the density on a bond between two like atoms of a non-metal or metalloid to those atoms.", "Electrons between the atoms, as in an electride, count as an atom's unless the density has a maximum there.", "The values leave out spin–orbit coupling."], "caution": "The crystal's structure or ground state is in some doubt; see the notes after the results.", "structure": {"cell": {"a": 7.573, "c": 3.401}, "sites": [["Zr", "4g", 0.1686, 0.6686, 0], ["Pt", "4h", 0.3699, 0.8699, 0.5], ["In", "2b", 0, 0, 0.5]], "relaxed_in": "r²SCAN", "starting_structure": "a calculated one from the Alexandria database"}, "values": {"mean_charges_e": {"Zr": 1.77, "Pt": -1.74, "In": -0.05}, "mean_basin_volumes_Å3": {"Zr": 13.6, "Pt": 24.1, "In": 22.2}}, "ground_state": {"method": "r²SCAN", "program": "our DFT code", "energy_above_hull_meV_per_atom": 14, "magnetic_order": "none"}, "notes_on_the_results": {"notes": ["The remaining notes are on the crystal's structure and ground state.", "The crystal lies 14 meV per atom above another structure of this formula, one from our own calculations in space group P4_2/mnm."]}, "run_times": {"this_property": ["Our DFT code, r²SCAN single point with Bader charges (10 atoms, 450 k-points): 28 s on 4 vCPUs (AMD EPYC)."]}}